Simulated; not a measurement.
{"formula": "SrF2", "space_group": "Fm-3m", "property": "the optical frequencies, with the atoms that move in each", "method": {"name": "lattice dynamics at Γ, starting from the crystal as relaxed in PBEsol", "program": "our DFT code", "run_in": "PBEsol", "as_run": ["Our DFT code calculated the vibrations at Γ by perturbation theory in PBEsol, for the relaxed crystal."], "in_general": "The harmonic frequencies at the zone centre of the primitive cell are calculated in the ground state's own method and magnetic order, for a metal or an insulator. They leave out the longitudinal shift, anharmonicity and the rest of the zone, so they can't show that a crystal is stable. Against 15 or more crystals' measurements, r²SCAN's and HSE06's highest frequency was typically 2 or 3% off, more if soft. Our DFT code gives the force constants, or VASP the forces on displaced atoms, from which our own scripts take them. The scripts impose the crystal's symmetry and the acoustic sum rule, and find the modes."}, "notes": ["Our DFT code calculated the vibrations at Γ by perturbation theory in PBEsol, for the relaxed crystal."], "values": {"lowest_optical_vibration_at_Γ_in_cm⁻¹": 213, "highest_vibration_at_Γ_without_the_longitudinal_shift_in_cm⁻¹": 283}, "structure": {"cell": {"a": 5.758}, "sites": [["Sr", "4a", 0, 0, 0], ["F", "8c", 0.25, 0.25, 0.25]], "relaxed_in": "PBEsol", "starting_structure": "a measured one from the Crystallography Open Database"}, "notes_on_the_results": {"notes": ["Optical vibrations at Γ in cm⁻¹, each with the element that has the largest share of its kinetic energy: 213 (×3, 70% F), 283 (×3, 100% F). In a polar crystal these are the transverse frequencies.", "Each element's frequency in cm⁻¹, if one of its atoms moved in every primitive cell, all in step, with the other atoms held, as a root mean square over sites and directions: Sr 117 and F 236. The root mean square of all the frequencies at Γ, with the three acoustic ones as zero, is 204 cm⁻¹."]}, "run_times": {"this_calculation": ["Our DFT code, PBEsol DFPT Γ-point phonons with their ground state (3 atoms, 6×6×6 k-mesh): 2 s on 4 vCPUs (Intel Xeon)."]}}